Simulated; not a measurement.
{"formula": "Ba3MgRu2O9", "space_group": "P6_3/mmc", "property": "surface energy and band edges", "of": {"face": "(0 0 0 1)", "termination": "half a plane of Mg, with 3 O at 1.18 Å beneath it as cut"}, "method": {"name": "r²SCAN on a slab, with HSE06 for the band edges that are marked so", "program": "dft", "known_error": "Magnets with a gap are untested, and on ten faces of other crystals ionisation energies were on average 0.8 eV too low in r²SCAN and 0.4 eV off in HSE06, and up to 1.7 and 1.1 too low."}, "notes": ["The slab was started in the crystal's magnetic order, and no other was tried at the face.", "The band edges are the crystal's own, and leave out the face's states in the gap.", "The moments are sizes, for each element's outermost atoms, however deep those lie. Each is within a sphere whose radius is about 0.4 of its atom's shortest bond, so a change in that bond at the face changes the value by that alone.", "The cut leaves half of one plane on each side, and a face that ends in a whole plane can have very different values.", "The cut breaks 20.8 Ba–O (2.94 Å) and 10.4 Mg–O (2.08 Å) bonds per nm², for the two new faces together.", "The slab's atoms weren't shaken in DFT, so any distortion that orders the orbitals at the face may have been missed. In our tests with a U on six faces whose ions have a choice of orbitals, shaking lowered two surface energies, by 12 and 23%.", "The slab is bare and stoichiometric. A learned potential (PET-OMat) chose its cut and starting positions, from which r²SCAN relaxed it, with its middle held. A reconstruction may have been missed.", "The remaining notes are on the crystal's structure and ground state.", "r²SCAN can choose the wrong magnetic order, or give one to a crystal that really has none."], "caution": "The crystal's structure or ground state is in some doubt; see the notes after the results.", "structure": {"cell": {"a": 5.773, "c": 14.167}, "sites": [["Ba", "2b", 0, 0, 0.25], ["Ba", "4f", "1/3", "2/3", 0.0905], ["Mg", "2a", 0, 0, 0], ["Ru", "4f", "1/3", "2/3", 0.6536], ["O", "6h", 0.5165, 0.033, 0.25], ["O", "12k", 0.1717, 0.3434, 0.5833]], "relaxed_in": "r²SCAN", "starting_structure": "a calculated one from the Materials Project", "slab": {"atoms": 120, "thickness_A": 28.3, "surface_cell": {"a": 5.77, "b": 10.0, "gamma": 90.0}}}, "values": {"surface_energy_J_per_m2": 1.19, "ionisation_energy_eV": 3.98, "electron_affinity_eV": 2.61, "ionisation_energy_hse06_eV": 4.94, "electron_affinity_hse06_eV": 2.26, "gap_at_face_eV": 0.82, "filled_surface_states_above_valence_top_eV": 0.45, "empty_surface_states_below_conduction_bottom_eV": 0.1, "tensile_surface_stress_averaged_over_directions_N_per_m": -0.8, "outer_atoms_move_out_from_slab_middle_A": {"Mg": -0.46}, "moment_within_spheres_of_topmost_atoms_μB": {"Ru": 1.32}, "their_moment_within_spheres_in_the_crystal_μB": {"Ru": 1.4}}, "ground_state": {"method": "r²SCAN", "program": "dft", "energy_above_hull_meV_per_atom": 0, "magnetic_order": "antiferromagnetic"}, "notes_on_the_results": {"notes": ["The remaining notes are on the crystal's structure and ground state.", "Without a U, the gap in r²SCAN of a compound with moments on an open d shell can be several times too narrow.", "The ground state leaves out spin–orbit coupling, which is strong on Ru, and can change or remove the moments, and with them the order and any gap."]}, "run_times": {"this_property": ["The learned potential PET-OMat, first guess at the structure, which DFT may not use (30 atoms): 9 s on 4 vCPUs (AMD EPYC).", "The learned potential PET-OMat, screening and relaxations of candidate slabs, 5 runs: from 1.9 min (at most 96 atoms, 1 face) to 13 min (at most 200 atoms, 9 faces) on 16 vCPUs (AMD EPYC), summing to 25 min.", "r²SCAN relaxation in a fixed cell, 8 runs (spin-polarised, cell with vacuum): from 71 s (60 atoms, 6 k-points, 7 steps) to 6.2 min (90 atoms, 21 k-points, 5 steps) on 16 vCPUs (AMD EPYC), summing to 30 min.", "r²SCAN relaxation in a fixed cell (150 atoms, 21 k-points, spin-polarised, cell with vacuum, 6 steps): 9.1 min on 32 vCPUs (AMD EPYC).", "r²SCAN single point, 17 runs (spin-polarised): from 44 s (60 atoms, 6 k-points, cell with vacuum) to 8.5 min (90 atoms, 40 k-points, cell with vacuum) on 16 vCPUs (AMD EPYC), summing to 43 min.", "r²SCAN single point (150 atoms, 40 k-points, spin-polarised, cell with vacuum): 14 min on 32 vCPUs (Intel Xeon).", "r²SCAN single point, 2 runs (30 atoms, spin-polarised): 31 s (32 k-points) and 87 s (40 k-points) on 4 vCPUs (AMD EPYC).", "HSE06 single point (30 atoms, 32 k-points, spin-polarised): 71 s on 16 vCPUs (AMD EPYC).", "r²SCAN single point with band energies (30 atoms, 32 k-points, bands at 1 k-point, spin-polarised): 29 s on 4 vCPUs (AMD EPYC).", "r²SCAN single point with band energies, 3 runs (bands at 18 k-points, spin-polarised, cell with vacuum): from 8.0 min (120 atoms, 15 k-points) to 13 min (150 atoms, 10 k-points) on 16 vCPUs (AMD EPYC), summing to 34 min.", "HSE06 single point (90 atoms, 8 k-points, spin-polarised, cell with vacuum): 22 min on 32 vCPUs (Intel Xeon).", "HSE06 single point, 3 runs (spin-polarised, cell with vacuum): from 4.2 min (60 atoms, 6 k-points) to 18 min (90 atoms, 6 k-points) on 16 vCPUs (AMD EPYC), summing to 28 min.", "Together these used 67 vCPU-hours.", "These runs were for 5 cuts of its faces together."]}}